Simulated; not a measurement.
{"formula": "MgCoCu", "space_group": "Imma", "property": "orbital make-up of the electronic states", "method": {"name": "r²SCAN, with Löwdin's projections of the states", "program": "our DFT code", "known_error": "In our tests on 61 crystals, our DFT code and VASP agreed within 0.05 eV on a centre and 1 point on a share nine times in ten, but another choice of orbitals often changes a share by 10 to 60% of itself, and typically moves a centre by 0.1 eV, or by 0.3 for an early metal's d and 0.7 for a metal's p."}, "notes": ["Our DFT code projects the states on free atoms' orbitals, made orthogonal by Löwdin's method, and our own script averages over energy, so counts and shares are approximate.", "A shell's centre is the mean energy of the middle 80% of its filled states, over all its element's atoms, and its marks are the means around their 10% and 90% points. Its count includes its share of the bonds, so a formally empty shell has one too.", "Energies are from the Fermi level, and states are counted down to −12 eV. A shell may have gaps between its marks, so its centre is a mean and needn't be a level. Weight in a distant band can pull a mark far out, and the centre too.", "Densities of states are of both spins, and are converged to about 5%, except beside narrow peaks and in dips. Those at the Fermi level are averaged over about 0.1 eV, so beside a steep edge they take in its tail.", "The remaining notes are on the crystal's structure and ground state.", "r²SCAN puts the magnetic metals Cr, Fe and Co too low in energy beside many of their compounds, so one that has been made can seem unstable, most of all where that element is among its competing phases.", "r²SCAN can give a metal moments that are too large, or that the real one lacks, and can choose the wrong order."], "caution": "Some of these results are doubtful; see the notes after them.", "values": {"filled_shells": {"Co 3d": {"electrons_per_atom": 7.9, "centre_eV": -2.15, "lower_mark_eV": -4.1, "upper_mark_eV": -0.5}, "Cu 3d": {"electrons_per_atom": 9.8, "centre_eV": -3.27, "lower_mark_eV": -4.3, "upper_mark_eV": -1.9}}, "states_at_the_fermi_level_per_eV_per_atom": 0.53, "mean_states_per_eV_per_atom_in_ranges_from_the_fermi_level": {"−1.5 to 0 eV": 0.88, "−0.3 to 0 eV": 0.6, "0 to 0.3 eV": 0.48, "0 to 1.5 eV": 0.54}, "shares_at_the_fermi_level_percent": {"Co 3d": 50, "Cu 3d": 8, "the rest": 41}, "states_at_the_fermi_level_per_eV_per_atom_of_its_element": {"Co 3d": 0.81, "Cu 3d": 0.13}}, "structure": {"cell": {"a": 4.775, "b": 5.009, "c": 6.898}, "sites": [["Mg", "4e", 0, 0.25, 0.6202], ["Co", "4c", 0.25, 0.25, 0.25], ["Cu", "4a", 0, 0, 0]], "relaxed_in": "r²SCAN", "starting_structure": "a calculated one from the Alexandria database"}, "ground_state": {"method": "r²SCAN", "program": "our DFT code", "energy_above_hull_meV_per_atom": 101, "magnetic_order": "antiferromagnetic"}, "notes_on_the_results": {"notes": ["Within 1.5 eV of the Fermi level the density of states, per eV and atom and averaged over about 0.1 eV, is highest (1.10) at −0.50 eV. Within 1.5 eV of the Fermi level it is lowest (0.43) at +0.95 eV.", "The rest of the states lies in shells that aren't named, such as most elements' outer s, or in no orbital, as between the atoms. At the Fermi level it is so large that the named shells are a poor description. Most metals' empty p shells aren't projected on, so their neighbours' counts and shares take in part of that weight."]}, "run_times": {"this_property": ["Our DFT code, r²SCAN single point with density of states (12 atoms, 280 k-points, 1,820-point k-mesh for the density of states, spin-polarised): 36 s on 16 vCPUs (AMD EPYC)."]}}